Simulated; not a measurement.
{"formula": "C30H28Cl2N4O2Pt", "space_group": "P-1", "property": "spin–orbit splittings at the band edges", "method": {"name": "r²SCAN with spin–orbit coupling", "program": "dft", "known_error": "In our tests on 11 semiconductors with no atom heavier than tellurium, r²SCAN's split-off energies were typically 5% under the measured ones (in Carrier and Wei, arXiv:cond-mat/0403409), while its gaps are usually too narrow, and its spin splittings have had only one test against measurement (Sakano et al., arXiv:1205.3005)."}, "notes": ["The bands, and so the gap, were made self-consistent with spin–orbit coupling, with no atom moved.", "The crystal has an inversion, which with time reversal keeps every level twofold, so no band's spins are split.", "Coordinates of k are in the reciprocal axes of the conventional cell.", "The remaining notes are on the crystal's structure and ground state.", "In a crystal of molecules, the gap in r²SCAN+rVV10 was typically 35 to 45% narrower than by G₀W₀ in our tests.", "With spin–orbit coupling a gap in r²SCAN+rVV10 is usually too narrow, so it needn't be nearer the real one than the gap without."], "structure": {"cell": {"a": 8.742, "b": 8.989, "c": 10.055, "alpha": 64.59, "beta": 72.79, "gamma": 68.93}, "sites": [["N", "2i", 0.1693, 0.0075, 0.8151], ["N", "2i", 0.357, 0.1361, 0.6197], ["H", "2i", 0.0076, 0.8012, 0.6984], ["H", "2i", 0.0734, 0.7089, 0.9706], ["H", "2i", 0.114, 0.5967, 0.2852], ["H", "2i", 0.1307, 0.3925, 0.076], ["H", "2i", 0.1694, 0.2646, 0.7504], ["H", "2i", 0.2056, 0.0974, 0.4575], ["H", "2i", 0.2751, 0.5904, 0.6519], ["H", "2i", 0.3272, 0.4891, 0.445], ["H", "2i", 0.3746, 0.6538, 0.1711], ["H", "2i", 0.406, 0.2136, 1.0037], ["H", "2i", 0.3996, 0.8946, 0.3664], ["H", "2i", 0.4305, 0.3357, 0.2792], ["H", "2i", 0.4507, 0.285, 0.6674], ["H", "2i", 0.462, 0.0781, 0.8091], ["Pt", "1a", 0, 0, 0], ["C", "2i", 0.032, 0.7548, 0.6087], ["C", "2i", 0.058, 0.2421, 0.5975], ["C", "2i", 0.0879, 0.1862, 0.4802], ["C", "2i", 0.0922, 0.6422, 0.3752], ["C", "2i", 0.1819, 0.6379, 0.5817], ["C", "2i", 0.185, 0.1748, 0.6978], ["C", "2i", 0.1944, 0.6291, 0.9405], ["C", "2i", 0.2115, 0.5819, 0.465], ["C", "2i", 0.2264, 0.4525, 0.9986], ["C", "2i", 0.2875, 0.8907, 0.775], ["C", "2i", 0.3184, 0.7058, 0.8404], ["C", "2i", 0.3817, 0.3516, 0.958], ["C", "2i", 0.4747, 0.1497, 0.6882], ["C", "2i", 0.4743, 0.6038, 0.7988], ["C", "2i", 0.5052, 0.4273, 0.8583], ["O", "2i", 0.3944, 0.9518, 0.6517], ["Cl", "2i", 0.1982, 0.009, 0.1042]], "relaxed_in": "r²SCAN+rVV10", "starting_structure": "a measured one from the Crystallography Open Database"}, "values": {"r²SCAN_gap_without_the_coupling_eV": 2.58, "r²SCAN_gap_with_the_coupling_eV": 2.37, "valence_top_at": "zone-boundary point k = (0, 0, 0.5)", "conduction_bottom_at": "near k = (0.22, −0.19, 0.05)", "valence_spin_splitting_meV": 0, "valence_spin_splitting_coefficient_α_eV_Å": 0, "conduction_spin_splitting_meV": 0, "conduction_spin_splitting_coefficient_α_eV_Å": 0}, "ground_state": {"method": "r²SCAN+rVV10", "program": "dft", "energy_above_hull_meV_per_atom": 260, "magnetic_order": "none"}, "notes_on_the_results": {"notes": ["Without the coupling, neither edge is a threefold level that lies clear of the other bands, so no split-off energy is given."]}, "run_times": {"this_property": ["r²SCAN single point, 2 runs (67 atoms): 12 s (18 k-points) and 32 s (80 k-points) on 16 vCPUs (Intel Xeon).", "r²SCAN single point with band energies, 2 runs (67 atoms, 18 k-points): 20 s (bands at 37 k-points) and 27 s (bands at 68 k-points) on 16 vCPUs (Intel Xeon).", "r²SCAN+SOC single point with band energies (67 atoms, 18 k-points, with a search for the band edges over many further k-points): 64 s on 16 vCPUs (Intel Xeon).", "Together these used 41 vCPU-minutes."]}}